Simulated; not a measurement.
{"formula": "SrYPd2In4", "space_group": "Amm2", "property": "Bader charges", "method": {"name": "r²SCAN, with Bader's analysis of the density", "program": "our DFT code", "known_error": "In our tests on over 100 crystals, our DFT code's and VASP's mean charges of an element differed by 0.01 e in the median, and by about 0.3 e at most, in perchlorates, where our DFT code's match a calculation with all the electrons."}, "notes": ["Sites are numbered by element in the order of the structure's list, and are given only where an element's atoms differ by 0.05 e or more.", "A Bader charge is not an oxidation state: in a salt it's usually smaller, and in an alloy it also counts how the atoms share the space.", "Our own script averages the atoms' charges, and gives any maximum of the density on a bond between two like atoms of a non-metal or metalloid to those atoms.", "Electrons between the atoms, as in an electride, count as an atom's unless the density has a maximum there."], "values": {"mean_charges_e": {"Sr": 1.33, "Y": 1.66, "Pd": -1.17, "In": -0.17}, "charges_of_unlike_sites_e": {"Pd1": -1.05, "Pd2": -1.28, "In1": -0.19, "In2": -0.14}, "mean_basin_volumes_Å3": {"Sr": 18.7, "Y": 17.9, "Pd": 24.1, "In": 25.2}}, "structure": {"cell": {"a": 7.702, "b": 4.523, "c": 10.648}, "sites": [["Sr", "2a", 0, 0, 0], ["Y", "2b", 0.5, 0, 0.1385], ["Pd", "2a", 0, 0, 0.2821], ["Pd", "2b", 0.5, 0, 0.8564], ["In", "4c", 0.203, 0, 0.7113], ["In", "4c", 0.3066, 0, 0.4245]], "relaxed_in": "r²SCAN", "starting_structure": "a calculated one from the Open Quantum Materials Database"}, "ground_state": {"method": "r²SCAN", "program": "our DFT code", "energy_above_hull_meV_per_atom": 29, "magnetic_order": "none"}, "run_times": {"this_property": ["Our DFT code, r²SCAN single point with Bader charges (8 atoms, 540 k-points): 37 s on 4 vCPUs (AMD EPYC)."]}}